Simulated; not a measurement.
{"formula": "Ti2Mo", "space_group": "I4/mmm", "property": "plasma frequency and Fermi velocity", "method": {"name": "r²SCAN", "program": "The DFT code and BoltzTraP2 26.3.1", "known_error": "In our tests on 28 metals, its plasma frequencies missed the measured ones by 13% in the median and were mostly too high, most of all in the magnets Fe and FeSn, at 1.7 and 2.6 times the measured."}, "notes": ["BoltzTraP2 interpolated the bands from 338 irreducible k-points. The sums over the Fermi surface are at 300 K, without spin–orbit coupling. The plasma frequency is Drude's, unscreened. All electrons are taken to have one mean free path λ, which isn't calculated. Correlations that make electrons heavier are left out.", "These are the figures of the magnetic order that is given, and can change much with that order."], "caution": "The crystal's structure or ground state is in some doubt; see the notes after the results.", "structure": {"cell": {"a": 3.213, "c": 9.602}, "sites": [["Ti", "4e", 0, 0, 0.349], ["Mo", "2a", 0, 0, 0]], "relaxed_in": "r²SCAN", "starting_structure": "a calculated one from the Open Quantum Materials Database"}, "values": {"plasma_frequency_eV": 4.52, "rms_fermi_velocity_1e5_m_per_s": 3.29, "resistivity_times_mean_free_path_1e-16_ohm_m2": 8.41, "lowest_plasma_frequency_eV": 3.43, "highest_plasma_frequency_eV": 4.97, "resistivity_times_mean_free_path_along_best_axis_1e-16_ohm_m2": 6.95, "resistivity_times_mean_free_path_along_worst_axis_1e-16_ohm_m2": 14.5, "spin_polarisation_of_current_percent": 18}, "ground_state": {"method": "r²SCAN", "program": "dft", "energy_above_hull_meV_per_atom": 47, "magnetic_order": "ferromagnetic", "kind_of_order_is_decided_in_this_method": false}, "notes_on_the_results": {"notes": ["The plasma frequency is 4.97 eV in the ab plane and 3.43 along c, with a root mean square of 4.52.", "The resistivity times λ is 6.95 × 10⁻¹⁶ Ω m² in the ab plane and 14.5 along c, with a harmonic mean of 8.41.", "The mean plasma frequency is 3.46 eV for the majority spin and 2.90 eV for the minority spin, which add in squares. In these sums the two spins have 0.66 and 0.53 states per eV and atom, with root-mean-square velocities of 3.40 and 3.15 × 10⁵ m/s. With one relaxation time, the current's spin polarisation is 18%, in favour of the majority spin.", "The remaining notes are on the crystal's structure and ground state.", "The crystal lies 47 meV per atom above another structure of this formula, one built by analogy with a form of TiTaMo, in space group C2/m.", "The magnetic order is undecided, since the lowest states are too close to rank with confidence. DFT often gives a metal weak moments that the real one lacks, so this one's may not be real."]}, "run_times": {"this_property": ["r²SCAN single point with band energies, 2 runs (3 atoms, 4,500 k-points, spin-polarised): 25 s (bands at 320 k-points) and 28 s (bands at 153 k-points) on 4 vCPUs.", "r²SCAN single point with band energies (3 atoms, 4,500 k-points, bands at 338 k-points, spin-polarised): 22 s on 16 vCPUs (AMD EPYC).", "BoltzTraP2, band interpolation and Boltzmann transport, 2 runs (3 atoms, 10 bands): 7 s (153 irreducible k-points) and 8 s (338 irreducible k-points) on 4 vCPUs (AMD EPYC).", "Together these used 10 vCPU-minutes."]}}